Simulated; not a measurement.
{"formula": "CuMnTe4O10", "space_group": "P4_2/nbc", "property": "lattice thermal conductivity", "of": {"temperature_K": 300}, "method": {"name": "the phonons' Boltzmann equation with three-phonon, four-phonon and isotope scattering but none by spins, and wave-like tunnelling between branches, on forces from r²SCAN+U", "program": "The DFT code, phono3py 4.13 and FourPhonon 1.3, with our own scripts for the force constants", "known_error": "In our test of r²SCAN near 300 K on 44 crystals that are bonded in three dimensions, it lay typically 13% above single crystals' measured values and 50% above polycrystals', and one in ten was off by a factor of 2. None of those was a metal or a magnet, or held hydrogen."}, "notes": ["The crystal is taken as perfectly ordered, and any mixing of its elements on one kind of site, as in a solid solution, would usually lower the conductivity, and greatly if their masses differ widely.", "The conductivity is a mean over directions, for the perfect lattice as it is at 0 K, whether or not that survives to this temperature.", "The force constants were fitted to the forces in 22 randomly displaced supercells, with Born charges found by perturbation theory with PBEsol+U, on the crystal as relaxed in that, with a U of 7 eV on Cu and 3.9 eV on Mn.", "The forces are those of the antiferromagnetic state that was calculated, at 0 K. Heat that the spins carry is left out, and so is their scattering of phonons. That scattering would lower the lattice's part, above all where the spins are disordered. In our test at 300 K, MnF₂, MnO and MnTe, and NiO and Fe₂O₃ with a U, came out at 0.7 to 1.4 times their measured conductivities, but Cr₂O₃ at 3.4 times.", "The strongest bonds set the cubic forces' share, which says little of a loosely held atom.", "The carriers' medians are weighted by the heat that each mode carries, and that of the free path needn't be the product of the other two. These medians follow whichever modes still carry the heat, so more scattering can raise them.", "Branches are counted from the lowest at each wavevector.", "The phonons' mesh has 75 wavevectors, and a listed mode's share of the heat is that of all its equivalent wavevectors together. The modes nearest Γ also stand for the longer waves that the mesh misses, so their shares, and those of the lowest frequencies, depend on the mesh. The four-phonon rates are sampled at random, so the lifetime and share of a mode that is scattered mostly that way can be far off.", "Tunnelling between branches is in the conductivity, and is left out of the shares of the heat and of the medians.", "An element's sites are numbered in the order in which the structure lists them.", "The heat capacity and the diffusivity too are the vibrations' alone.", "Wavevectors q are in the reciprocal axes of the conventional cell.", "The values leave out spin–orbit coupling.", "The remaining notes are on the crystal's structure and ground state.", "r²SCAN+U can choose the wrong magnetic order, or give one to a crystal that really has none."], "caution": "The crystal's structure or ground state is in some doubt; see the notes after the results.", "structure": {"origin_choice": 2, "cell": {"a": 8.799, "c": 12.725}, "sites": [["Cu", "4c", 0.25, 0.25, 0.25], ["Mn", "4a", 0.25, 0.25, 0], ["Te", "16k", 0.0378, 0.5703, 0.1174], ["O", "8j", 0.5477, 0.5477, 0.25], ["O", "16k", 0.0215, 0.1214, 0.9515], ["O", "16k", 0.1152, 0.1705, 0.3619]], "relaxed_in": "r²SCAN+U (U = 1.7 eV on Mn)", "starting_structure": "a calculated one from the Materials Project"}, "values": {"conductivity_W_per_m_K": 1.6, "conductivity_by_axis_W_per_m_K": {"a": 1.2, "b": 1.2, "c": 2.2}, "isotopically_pure_conductivity_W_per_m_K": 1.6, "conductivity_in_100_nm_grains_W_per_m_K": 1.3, "conductivity_by_axis_within_one_100_nm_grain_W_per_m_K": {"a": 0.98, "b": 0.98, "c": 2.0}, "frequency_below_which_heat_is_carried_in_100_nm_grains_cm-1": {"50%": 44, "90%": 244}, "percent_of_heat_by_the_lowest_three_branches_in_100_nm_grains": 49, "lattice_thermal_diffusivity_mm2_per_s": 0.74, "isochoric_heat_capacity_MJ_per_m3_K": 2.11, "heat_carriers": {"median_free_path_nm": 24, "median_speed_km_per_s": 2.1, "median_lifetime_ps": 8.0, "percent_of_heat_capacity_that_carries_half_the_heat": 0.48}, "frequency_below_which_heat_is_carried_cm-1": {"50%": 39, "90%": 176}, "percent_of_heat_by_frequency_cm-1": {"0 to 50": 59, "50 to 100": 25, "100 to 150": 4, "150 to 200": 2, "200 to 250": 2, "250 to 300": 1, "300 to 350": 1, "350 to 400": 2, "over 400": 4}, "percent_of_heat_by_branch": {"1": 21, "2": 21, "3": 13, "4": 1, "5": 1, "6": 1, "7 to 192": 41}, "modes_that_carry_the_most_heat": [{"branch": 3, "at": "q = (1/5, 0, 0)", "equivalent_wavevectors": 4, "frequency_cm-1": 26, "speed_km_per_s": 3.2, "lifetime_ps": 24, "percent_of_heat": 9.0}, {"branch": 7, "at": "q = (1/5, 0, 1/3)", "equivalent_wavevectors": 8, "frequency_cm-1": 54, "speed_km_per_s": 4.2, "lifetime_ps": 6.1, "percent_of_heat": 7.5}, {"branch": 2, "at": "q = (1/5, 0, 0)", "equivalent_wavevectors": 4, "frequency_cm-1": 19, "speed_km_per_s": 2.4, "lifetime_ps": 26, "percent_of_heat": 5.7}, {"branch": 7, "at": "q = (0, 0, 1/3)", "equivalent_wavevectors": 2, "frequency_cm-1": 51, "speed_km_per_s": 5.1, "lifetime_ps": 8.0, "percent_of_heat": 5.0}, {"branch": 2, "at": "q = (1/5, 0, 1/3)", "equivalent_wavevectors": 8, "frequency_cm-1": 28, "speed_km_per_s": 2.1, "lifetime_ps": 14, "percent_of_heat": 4.2}, {"branch": 1, "at": "q = (1/5, 0, 1/3)", "equivalent_wavevectors": 8, "frequency_cm-1": 26, "speed_km_per_s": 2.0, "lifetime_ps": 11, "percent_of_heat": 3.4}, {"branch": 1, "at": "q = (1/5, 1/5, 1/3)", "equivalent_wavevectors": 8, "frequency_cm-1": 27, "speed_km_per_s": 2.0, "lifetime_ps": 13, "percent_of_heat": 3.3}, {"branch": 1, "at": "q = (1/5, 0, 0)", "equivalent_wavevectors": 4, "frequency_cm-1": 18, "speed_km_per_s": 2.2, "lifetime_ps": 18, "percent_of_heat": 3.2}], "heat_capacity_weighted_anharmonic_linewidth_percent_of_frequency": 3.7, "cubic_forces_at_classical_thermal_displacements_percent_of_harmonic": 16, "four_phonon_percent_of_heat_carrying_phonons_scattering": 17, "tunnelling_percent_of_conductivity": 32}, "ground_state": {"method": "r²SCAN+U", "program": "dft", "energy_above_hull_meV_per_atom": 0, "magnetic_order": "antiferromagnetic", "kind_of_order_is_decided_in_this_method": false}, "notes_on_the_results": {"notes": ["The conductivity would be 16% higher without four-phonon scattering, and unchanged in the relaxation-time approximation.", "Our own correction for the longest sound waves, which phono3py's mesh samples poorly, gives 14% of the conductivity.", "The grains' walls are taken to scatter every phonon. The conductivity in grains includes 0.50 W/(m K) of tunnelling, which was calculated again with the walls' scattering added to the modes' widths. The values by axis within one grain include tunnelling.", "Tunnelling isn't calculated again for the mean values without four-phonon scattering and with one isotope of each element, but is held at 0.50 W/(m K).", "By the fitted force constants, the lowest optical mode at Γ is 35 cm⁻¹, moving the atoms mostly perpendicular to c, with 76% of its kinetic energy on Te and 24% on O (11% on O1); and the lowest mode of the waves that double the cell, at Z, is 29 cm⁻¹, moving the atoms mostly perpendicular to c, with 66% of its kinetic energy on Te and 22% on O. Under 40 cm⁻¹ the fit can be off by tens of cm⁻¹, and can hide a weak instability. A mode can be low because its atoms are heavy, so these shares needn't show which atom is held most loosely.", "A separate calculation of its harmonic spectrum, by frozen waves, found no imaginary mode at its own wavevectors.", "The remaining notes are on the crystal's structure and ground state.", "The magnetic order is undecided, since the lowest states are too close to rank with confidence.", "The crystal has moments on Cu, which has no U, and in our tests on such compounds the gap in r²SCAN+U was typically a third of HSE06's."]}, "run_times": {"this_property": ["Drawing of randomly displaced supercells: 6 s on 4 vCPUs (Intel Xeon).", "r²SCAN+U single point, 24 runs (spin-polarised): from 85 s (256 atoms, 2 k-points) to 6.0 min (256 atoms, 4 k-points) on 16 vCPUs, summing to 87 min.", "r²SCAN+U single point, 2 runs (320 atoms, 2×2×2 k-mesh, spin-polarised): 8.9 to 9.3 min each on 32 vCPUs (Intel Xeon).", "PBEsol+U single point, 3 runs (64 atoms, spin-polarised): from 21 s (18 k-points) to 62 s (36 k-points) on 16 vCPUs, summing to 1.7 min.", "PBEsol+U search for the lowest filling of the orbitals (64 atoms, 4 k-points, spin-polarised, light settings): 1.7 min on 4 vCPUs (Intel Xeon).", "PBEsol+U relaxation (64 atoms, 18 k-points, spin-polarised, 7 steps): 42 s on 16 vCPUs (AMD EPYC).", "PBEsol+U single point with band energies, 2 runs (64 atoms, 36 k-points, spin-polarised): 50 s (bands at 16 k-points) and 68 s (bands at 6 k-points) on 16 vCPUs.", "PBEsol+U DFPT permittivity and Born charges with their ground state (64 atoms, 3×3×3 k-mesh, further k-points of its own for the field's response, spin-polarised): 6.8 min on 16 vCPUs (Intel Xeon).", "phono3py and FourPhonon, phonon Boltzmann transport with three-phonon scattering and randomly sampled four-phonon processes, after a fit of force constants to given forces (64 atoms, 75 three-phonon q-points): 6.3 min on 16 vCPUs (AMD EPYC).", "Together these used 38 vCPU-hours."]}}